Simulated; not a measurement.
{"material": "amorphous SiO₂/largely crystalline HfO₂ with an oxide layer of 75% Mg and 25% Li", "family": "dipole layers between amorphous silica and largely crystalline hafnia", "design": {"dopant": "Mg", "codopant": "Li", "share": 25}, "added_cations_1e14_per_cm2": {"Li": 1.81, "Mg": 5.44}, "method": "Learned potentials made this structure. NEP89 quenched the two films, and PET-MAD relaxed them, and then, with every mass set to 25 u, melted the middle of the stack at 5000 K, held it at 3200 K for 4.5 ps, cooled it to 1400 K in 9 ps and then to 100 K, and relaxed it. r²SCAN at 500 eV (PAW, Γ point, dipole correction) then relaxed it for up to 12 steps, towards 0.12 eV/Å. Atoms tagged 0 stayed where the potentials put them, and those tagged 2 moved as one body. The undoped stacks' and crystalline oxides' values were calculated beforehand in the DFT code, with the same PAW files. A threshold shift is the vacuum step of a blank, which is the same stack with a layer of HfO₂, less this stack's.", "check_against_measurements": "This method missed its check: for six elements, differences between mean shifts were 0.32 V off, where 0.25 was allowed and predicting no change gives 0.44. That supports a large change's direction, and not its size. The other quantities are unchecked. No measured shift was compared for Li.", "limits": "There is no silicon channel, gate metal or fixed charge, and the layer was put at the interface by hand. The potentials have no explicit long-range electrostatics. PET-MAD's energies favour large dipoles more than r²SCAN's do, so it probably exaggerates differences between layers. The slab's free faces can set its gap. The melt's height is fixed by an assumed volume for each oxide, which the added thickness mostly repeats.", "note": "This is one small glass. Its step scatters from glass to glass by 0.6 to 1.2 V, depending on the layer, so only the mean of many is a prediction. A state's shares are as the DFT code divides it among the atoms, and another division would give other shares.", "zero_of_the_shifts": "The blank only adds HfO₂ to HfO₂, which should shift nothing, yet its vacuum step lies 0.26 ± 0.05 V from that of the stack with no layer, for an unknown cause. So the zero of these shifts is unsure by about that much, and those from the blank were mostly more negative than the measured ones.", "threshold_shift_of_all_cells_V": {"mean": -0.521, "standard_error": 0.086, "cells": 126, "mean_from_the_stack_with_no_layer": -0.262}, "r2SCAN": {"vacuum_step_hafnia_less_silica_eV": -0.987, "slab_gap_eV": 4.329, "highest_filled_state_shares": {"Si": 0.01, "O": 0.95, "Hf": 0.04, "Mg": 0.0, "Li": 0.0}, "lowest_empty_state_shares": {"Si": 0.0, "O": 0.39, "Hf": 0.6, "Mg": 0.0, "Li": 0.0}, "threshold_shift_V": -1.155, "largest_force_left_eV_per_angstrom": 0.131, "dopants": {"Li": {"effective_coordination_number": 3.25, "oxygen_bond_angstrom": 1.967, "share_of_its_oxygens_on_Si": 0.86, "share_of_its_oxygens_on_Hf": 0.43}, "Mg": {"effective_coordination_number": 4.42, "oxygen_bond_angstrom": 2.061, "share_of_its_oxygens_on_Si": 0.43, "share_of_its_oxygens_on_Hf": 0.65}}, "Si_O_Si_bridges": 40, "oxygens_on_one_Si": 18, "O_O_bonds": 0}, "structure_from_the_learned_potentials": {"cell_angstrom": [10.5, 10.5, 28.0], "elements": "Si Si O O O Si O Si Si O O Si O O Si O O O O O O Si O O Si Si Si Si O O O Si O O O O Si O Si O O O O O Si O O O Si O O Si O Si O O Si O O O Si O Si O O O O O Si O Si O Hf O Hf O O O O O O O O O Hf Hf Hf Hf O O O O O O O Hf Hf Hf O O O O O Hf Hf O O O O Hf O Hf O O O Hf O Hf Hf O Hf O O Hf O O O O Hf Hf Hf O Hf O O O O O Hf O Hf O O O Mg Li O O O Mg Li O Mg Mg O Mg O Mg O", "tags": "110100111011100001001011010000100110001000000011011111000101111100111011111111111121212121222112112221222221222212122122121212212121112121111222111111111111111", "positions_angstrom": [[6.774, 3.669, 13.183], [5.734, 7.516, 9.522], [6.332, 1.3, 5.238], [2.247, 5.584, 10.225], [5.314, 8.679, 8.446], [4.929, 1.329, 6.092], [3.531, 1.025, 12.414], [7.96, 2.971, 10.355], [0.607, 1.09, 18.987], [9.841, 3.925, 6.965], [4.173, 8.062, 17.242], [4.317, 7.631, 14.579], [9.458, 2.823, 11.002], [1.359, 10.039, 5.485], [8.41, 9.022, 7.432], [3.289, 8.158, 5.665], [5.456, 6.79, 6.461], [7.499, 4.9, 13.862], [3.045, 9.826, 7.678], [9.927, 9.384, 7.003], [4.462, 6.624, 10.033], [8.284, 3.799, 7.427], [1.308, 1.649, 11.237], [9.717, 0.285, 18.867], [10.483, 0.13, 6.13], [8.876, 9.167, 12.979], [7.74, 1.018, 6.012], [6.879, 6.454, 7.156], [4.402, 2.863, 6.172], [0.426, 1.409, 7.0], [10.01, 0.568, 9.701], [3.821, 6.833, 6.444], [3.861, 0.31, 5.402], [5.492, 9.932, 12.274], [1.326, 0.697, 13.755], [8.003, 7.577, 6.827], [0.567, 2.962, 7.391], [3.082, 6.84, 7.922], [0.122, 1.986, 10.225], [7.867, 2.301, 6.999], [8.279, 9.181, 9.024], [9.19, 0.723, 5.259], [6.716, 6.516, 8.775], [3.444, 5.372, 5.818], [4.472, 10.071, 8.451], [1.948, 3.514, 6.817], [7.777, 2.418, 17.012], [4.224, 10.482, 10.004], [2.856, 9.693, 6.047], [5.17, 3.619, 13.509], [2.236, 3.235, 13.092], [3.337, 5.766, 9.112], [6.394, 8.044, 10.859], [2.076, 1.725, 12.657], [8.104, 3.951, 9.019], [0.556, 2.949, 9.01], [3.469, 4.04, 6.767], [8.395, 10.058, 11.614], [7.447, 10.14, 6.794], [7.378, 2.195, 13.646], [0.881, 1.059, 15.378], [2.901, 9.026, 11.825], [6.099, 8.389, 12.414], [2.498, 5.925, 12.961], [3.98, 4.497, 8.272], [5.157, 0.792, 7.625], [6.965, 3.538, 11.485], [7.561, 1.354, 10.001], [3.985, 10.199, 11.595], [7.414, 4.981, 6.731], [8.538, 10.48, 10.048], [4.832, 7.488, 12.908], [7.55, 6.512, 18.532], [0.603, 2.411, 17.979], [7.808, 1.12, 18.648], [7.442, 7.742, 16.853], [9.02, 2.768, 19.222], [7.531, 8.172, 13.136], [2.779, 8.194, 14.746], [2.582, 5.399, 18.431], [0.471, 4.918, 17.096], [9.448, 7.866, 18.691], [2.442, 9.585, 22.753], [5.996, 7.851, 19.147], [2.44, 2.9, 21.228], [2.245, 3.592, 17.307], [5.94, 8.149, 21.233], [7.971, 1.189, 15.288], [4.191, 6.746, 20.747], [6.012, 2.6, 19.104], [9.442, 9.581, 22.758], [7.69, 9.268, 20.941], [2.44, 1.524, 22.7], [6.016, 0.106, 18.606], [2.206, 1.895, 15.846], [4.193, 0.235, 22.325], [2.423, 9.164, 17.395], [9.336, 3.836, 17.608], [2.441, 6.775, 22.703], [0.691, 9.268, 20.938], [0.694, 6.747, 20.746], [4.342, 2.882, 17.02], [0.69, 4.018, 20.935], [5.941, 2.901, 21.228], [7.692, 0.234, 22.326], [2.438, 4.333, 22.754], [7.689, 6.748, 20.747], [2.392, 7.946, 19.127], [4.19, 1.497, 20.744], [7.691, 5.484, 22.326], [0.693, 1.496, 20.742], [9.441, 2.9, 21.227], [8.716, 10.121, 14.277], [5.942, 4.329, 22.757], [3.949, 0.067, 17.078], [4.19, 5.484, 22.329], [7.692, 1.496, 20.743], [5.939, 9.421, 16.854], [0.692, 5.484, 22.325], [9.441, 6.771, 22.701], [9.461, 8.609, 16.765], [4.191, 4.019, 20.94], [10.325, 8.586, 12.822], [9.441, 8.15, 21.232], [2.358, 4.725, 15.599], [4.194, 9.271, 20.936], [9.441, 1.52, 22.696], [9.366, 5.38, 18.967], [2.442, 8.151, 21.23], [4.366, 1.471, 18.639], [0.692, 0.235, 22.324], [2.782, 2.717, 19.132], [4.24, 6.672, 18.674], [1.903, 0.149, 18.72], [5.94, 9.578, 22.762], [6.035, 0.665, 15.653], [9.442, 4.331, 22.755], [5.757, 5.42, 18.427], [3.522, 4.689, 14.033], [7.802, 5.039, 16.944], [0.69, 6.396, 18.642], [5.942, 1.519, 22.695], [7.692, 4.019, 20.938], [5.938, 6.77, 22.703], [6.152, 3.777, 17.454], [6.903, 0.893, 12.256], [8.059, 10.217, 16.938], [0.786, 10.067, 16.117], [5.43, 8.696, 15.032], [0.997, 6.286, 15.553], [1.657, 4.683, 11.765], [4.594, 6.12, 15.051], [3.172, 7.036, 11.579], [7.826, 6.225, 15.234], [9.604, 7.138, 15.441], [1.582, 9.092, 13.409], [9.986, 1.859, 15.469], [4.219, 1.424, 15.639], [0.984, 7.66, 17.049]]}, "structure_after_r2SCAN": {"cell_angstrom": [10.5, 10.5, 28.0], "elements": "Si Si O O O Si O Si Si O O Si O O Si O O O O O O Si O O Si Si Si Si O O O Si O O O O Si O Si O O O O O Si O O O Si O O Si O Si O O Si O O O Si O Si O O O O O Si O Si O Hf O Hf O O O O O O O O O Hf Hf Hf Hf O O O O O O O Hf Hf Hf O O O O O Hf Hf O O O O Hf O Hf O O O Hf O Hf Hf O Hf O O Hf O O O O Hf Hf Hf O Hf O O O O O Hf O Hf O O O Mg Li O O O Mg Li O Mg Mg O Mg O Mg O", "tags": "110100111011100001001011010000100110001000000011011111000101111100111011111111111121212121222112112221222221222212122122121212212121112121111222111111111111111", "positions_angstrom": [[6.786, 3.55, 12.968], [5.756, 7.529, 9.569], [6.332, 1.3, 5.238], [2.249, 5.628, 10.226], [5.314, 8.679, 8.446], [4.929, 1.329, 6.092], [3.68, 1.068, 12.36], [7.978, 2.916, 10.296], [0.847, 1.055, 18.446], [9.841, 3.925, 6.965], [4.478, 7.973, 16.475], [4.426, 7.605, 14.622], [9.472, 2.734, 10.975], [1.359, 10.039, 5.485], [8.41, 9.022, 7.432], [3.289, 8.158, 5.665], [5.456, 6.79, 6.461], [7.477, 4.822, 13.577], [3.045, 9.826, 7.678], [9.927, 9.384, 7.003], [4.469, 6.613, 10.018], [8.284, 3.799, 7.427], [1.478, 1.554, 10.957], [9.941, 0.29, 18.382], [10.483, 0.13, 6.13], [9.002, 8.957, 12.766], [7.74, 1.018, 6.012], [6.879, 6.454, 7.156], [4.402, 2.863, 6.172], [0.426, 1.409, 7.0], [10.022, 0.525, 9.642], [3.821, 6.833, 6.444], [3.861, 0.31, 5.402], [5.519, 9.875, 12.299], [1.348, 0.771, 13.367], [8.003, 7.577, 6.827], [0.567, 2.962, 7.391], [3.082, 6.84, 7.922], [0.149, 1.928, 10.165], [7.867, 2.301, 6.999], [8.279, 9.181, 9.024], [9.19, 0.723, 5.259], [6.716, 6.516, 8.775], [3.444, 5.372, 5.818], [4.472, 10.071, 8.451], [1.948, 3.514, 6.817], [7.945, 2.397, 16.462], [4.307, 10.541, 9.988], [2.856, 9.693, 6.047], [5.213, 3.395, 13.444], [2.352, 3.348, 12.636], [3.354, 5.774, 9.111], [6.326, 8.055, 10.938], [2.213, 1.793, 12.366], [8.104, 3.951, 9.019], [0.556, 2.949, 9.01], [3.469, 4.04, 6.767], [8.42, 10.01, 11.579], [7.447, 10.14, 6.794], [7.52, 2.101, 13.289], [1.039, 1.094, 14.985], [2.942, 9.079, 11.717], [6.074, 8.29, 12.616], [2.239, 6.105, 13.002], [3.98, 4.497, 8.272], [5.157, 0.792, 7.625], [6.877, 3.51, 11.296], [7.57, 1.304, 9.973], [4.084, 10.194, 11.559], [7.414, 4.981, 6.731], [8.561, 10.452, 10.023], [4.738, 7.278, 12.811], [7.818, 6.507, 17.965], [0.826, 2.386, 17.462], [8.044, 1.123, 18.136], [7.68, 7.731, 16.283], [9.237, 2.786, 18.638], [7.701, 7.933, 12.959], [2.991, 8.461, 14.599], [2.824, 5.385, 17.873], [0.699, 4.886, 16.531], [9.68, 7.848, 18.11], [2.699, 9.583, 22.17], [6.211, 7.892, 18.507], [2.697, 2.899, 20.644], [2.461, 3.536, 16.834], [6.196, 8.148, 20.65], [8.197, 1.098, 14.879], [4.447, 6.744, 20.164], [6.252, 2.59, 18.538], [9.698, 9.579, 22.175], [7.947, 9.266, 20.357], [2.696, 1.523, 22.117], [6.242, 0.102, 18.113], [2.423, 1.82, 15.404], [4.449, 0.233, 21.742], [2.644, 9.155, 16.748], [9.55, 3.816, 17.02], [2.698, 6.773, 22.12], [0.947, 9.266, 20.354], [0.95, 6.745, 20.163], [4.569, 2.84, 16.499], [0.947, 4.016, 20.352], [6.197, 2.9, 20.644], [7.948, 0.232, 21.743], [2.695, 4.331, 22.171], [7.946, 6.746, 20.164], [2.731, 7.966, 18.488], [4.446, 1.495, 20.16], [7.948, 5.483, 21.743], [0.95, 1.494, 20.159], [9.698, 2.898, 20.644], [8.996, 9.822, 14.164], [6.199, 4.327, 22.173], [4.227, 0.005, 16.539], [4.447, 5.483, 21.745], [7.949, 1.494, 20.16], [6.226, 9.406, 16.44], [0.948, 5.482, 21.742], [9.698, 6.77, 22.117], [9.694, 8.587, 16.122], [4.448, 4.017, 20.356], [10.473, 8.496, 12.443], [9.698, 8.148, 20.648], [2.538, 4.505, 15.084], [4.451, 9.269, 20.353], [9.698, 1.518, 22.113], [9.617, 5.364, 18.398], [2.699, 8.149, 20.647], [4.608, 1.444, 18.066], [0.948, 0.233, 21.74], [3.018, 2.675, 18.598], [4.478, 6.633, 18.076], [2.126, 0.129, 18.108], [6.197, 9.577, 22.178], [6.273, 0.541, 15.14], [9.698, 4.329, 22.171], [6.005, 5.406, 17.935], [3.659, 4.781, 13.625], [8.02, 5.04, 16.426], [0.896, 6.385, 18.039], [6.199, 1.517, 22.112], [7.948, 4.017, 20.354], [6.195, 6.768, 22.119], [6.36, 3.779, 16.9], [6.855, 0.773, 12.012], [8.264, 10.199, 16.552], [0.919, 10.061, 15.625], [5.798, 8.518, 14.445], [1.144, 6.158, 14.848], [1.451, 4.846, 11.683], [4.606, 6.02, 14.944], [3.087, 7.106, 11.529], [7.983, 6.287, 14.704], [9.807, 7.053, 14.875], [1.62, 9.152, 13.218], [10.158, 1.92, 15.08], [4.501, 1.485, 15.002], [1.185, 7.625, 16.451]]}, "run_times": ["melt and quench of 2 cells with the learned potential PET-MAD, 64 runs (159 atoms): 2,486 to 4,878 s each on 4 vCPUs (AMD EPYC, Intel Xeon).", "r²SCAN relaxation, 127 runs (159 atoms): 87 to 1,360 s each on 16 vCPUs (AMD EPYC, Intel Xeon).", "HSE06 single point, 4 runs (159 atoms): 569 to 758 s each on 16 vCPUs (Intel Xeon)."]}